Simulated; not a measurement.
{"formula": "Ca2RhSi3", "space_group": "Fmmm", "property": "Bader charges", "method": {"name": "r²SCAN, with Bader's analysis of the density", "program": "our DFT code", "known_error": "In our tests on over 100 crystals, our DFT code's and VASP's mean charges of an element differed by 0.01 e in the median, and by about 0.3 e at most, in perchlorates, where our DFT code's match a calculation with all the electrons."}, "notes": ["A Bader charge is not an oxidation state: in a salt it's usually smaller, and in an alloy it also counts how the atoms share the space.", "Our own script averages the atoms' charges, and gives any maximum of the density on a bond between two like atoms of a non-metal or metalloid to those atoms.", "Electrons between the atoms, as in an electride, count as an atom's unless the density has a maximum there."], "structure": {"cell": {"a": 8.121, "b": 8.704, "c": 14.066}, "sites": [["Ca", "8f", 0.25, 0.25, 0.25], ["Ca", "8h", 0, 0.2446, 0], ["Rh", "8i", 0, 0, 0.1666], ["Si", "8i", 0, 0, 0.3308], ["Si", "16n", 0.2469, 0, 0.0845]], "relaxed_in": "r²SCAN", "starting_structure": "a calculated one from the Alexandria database"}, "values": {"mean_charges_e": {"Ca": 1.42, "Rh": -1.49, "Si": -0.45}, "mean_basin_volumes_Å3": {"Ca": 13.9, "Rh": 27.3, "Si": 23.1}}, "ground_state": {"method": "r²SCAN", "program": "our DFT code", "energy_above_hull_meV_per_atom": 77, "magnetic_order": "none"}, "run_times": {"this_property": ["Our DFT code, r²SCAN single point with Bader charges (12 atoms, 360 k-points): 12 s on 16 vCPUs (AMD EPYC)."]}}